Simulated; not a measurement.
{"formula": "K2LaInI6", "space_group": "R3", "property": "orbital make-up of the electronic states", "method": {"name": "r²SCAN+rVV10, with Löwdin's projections of the states", "program": "our DFT code", "known_error": "In our tests on 61 crystals, our DFT code and VASP agreed within 0.05 eV on a centre and 1 point on a share nine times in ten, but another choice of orbitals often changes a share by 10 to 60% of itself, and typically moves a centre by 0.1 eV, or by 0.3 for an early metal's d and 0.7 for a metal's p."}, "notes": ["Our DFT code projects the states on free atoms' orbitals, made orthogonal by Löwdin's method, and our own script averages over energy, so counts and shares are approximate.", "A shell's centre is the mean energy of the middle 80% of its filled states, over all its element's atoms, and its marks are the means around their 10% and 90% points. Its count includes its share of the bonds, so a formally empty shell has one too.", "Energies are from the valence-band top, and states are counted down to −12 eV, or −17 for K 3p, La 5d, In 5s, In 5p and I 5p. A shell may have gaps between its marks, so its centre is a mean and needn't be a level. Weight in a distant band can pull a mark far out, and the centre too.", "The shares of the highest filled and the lowest empty state are means over any states that are degenerate with them. Those within 0.3 eV can differ, since a flatter band nearby can outweigh that state.", "The rest of the states lies in shells that aren't named, such as most elements' outer s, or in no orbital, as between the atoms. Most metals' empty p shells aren't projected on, so their neighbours' counts and shares take in part of that weight.", "The d shell of La is wide enough to take in part of the neighbours' states, so its weight in the filled states can be too high.", "The f shell of La is empty in the free atom, so its count is mixed in from other states, and its weight in the filled states depends much on the projection.", "r²SCAN puts the empty f levels of La too low, so their share of the lowest empty states can be too high.", "These states are calculated without spin–orbit coupling, which would split I 5p and In 5p.", "The remaining notes are on the crystal's structure and ground state.", "The gap of a halide in r²SCAN+rVV10 is typically 25 to 35% too narrow, by our tests.", "With spin–orbit coupling a gap in r²SCAN+rVV10 is usually too narrow, so it needn't be nearer the real one than the gap without."], "values": {"filled_shells": {"K 3p": {"electrons_per_atom": 6.0, "centre_eV": -13.45, "lower_mark_eV": -13.5, "upper_mark_eV": -13.4}, "La 5d": {"electrons_per_atom": 1.7, "centre_eV": null, "lower_mark_eV": null, "upper_mark_eV": -1.4}, "La 4f": {"electrons_per_atom": 0.2, "centre_eV": -1.48, "lower_mark_eV": -3.1, "upper_mark_eV": -0.5}, "In 5s": {"electrons_per_atom": 1.9, "centre_eV": -2.61, "lower_mark_eV": -4.3, "upper_mark_eV": -0.1}, "In 5p": {"electrons_per_atom": 1.0, "centre_eV": null, "lower_mark_eV": null, "upper_mark_eV": -1.7}, "I 5p": {"electrons_per_atom": 5.4, "centre_eV": -1.86, "lower_mark_eV": -2.8, "upper_mark_eV": -1.2}}, "shares_within_0.3_eV_of_the_valence_band_top_percent": {"I 5p": 54, "In 5s": 37, "La 5d": 4, "La 4f": 1, "the rest": 3}, "shares_within_0.3_eV_of_the_conduction_band_bottom_percent": {"La 4f": 91, "La 5d": 4, "In 5p": 2, "I 5p": 1, "the rest": 2}, "shares_of_the_highest_filled_state_percent": {"I 5p": 55, "In 5s": 39, "La 4f": 3, "La 5d": 1, "the rest": 3}, "shares_of_the_lowest_empty_state_percent": {"La 4f": 97, "In 5p": 1, "the rest": 1}}, "structure": {"cell": {"a": 8.644, "c": 21.901}, "sites": [["K", "3a", 0, 0, 0], ["K", "3a", 0, 0, 0.4853], ["La", "3a", 0, 0, 0.692], ["In", "3a", 0, 0, 0.2014], ["I", "9b", 0.0052, 0.384, 0.4369], ["I", "9b", 0.049, 0.6781, 0.2691]], "relaxed_in": "r²SCAN+rVV10", "starting_structure": "a calculated one from the Alexandria database"}, "ground_state": {"method": "r²SCAN+rVV10", "program": "our DFT code", "energy_above_hull_meV_per_atom": 74, "magnetic_order": "none"}, "notes_on_the_results": {"notes": ["Part of La 5d lies far down, among the s bands, which pull its lower mark down to −10.4 eV, and can pull its centre too, which comes out at −2.94 eV, so neither is given as a value.", "Part of In 5p lies far down, among the s bands, which pull its lower mark down to −12.0 eV, and can pull its centre too, which comes out at −3.84 eV, so neither is given as a value.", "The highest energy at which K 3p holds most of the states is −13.38 eV, and the next band begins 1.10 eV above that."]}, "run_times": {"this_property": ["Our DFT code, r²SCAN+rVV10 single point with density of states (10 atoms, 4×4×4 k-mesh, 8×8×8 k-mesh for the density of states): 84 s on 16 vCPUs (Intel Xeon)."]}}